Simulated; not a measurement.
{"formula": "HfNb(PO4)3", "space_group": "R3c", "property": "orbital make-up of the electronic states", "method": {"name": "r²SCAN, with Löwdin's projections of the states", "program": "our DFT code", "known_error": "In our tests on 61 crystals, our DFT code and VASP agreed within 0.05 eV on a centre and 1 point on a share nine times in ten, but another choice of orbitals often changes a share by 10 to 60% of itself, and typically moves a centre by 0.1 eV, or by 0.3 for an early metal's d and 0.7 for a metal's p."}, "notes": ["Our DFT code projects the states on free atoms' orbitals, made orthogonal by Löwdin's method, and our own script averages over energy, so counts and shares are approximate.", "A shell's centre is the mean energy of the middle 80% of its filled states, over all its element's atoms, and its marks are the means around their 10% and 90% points. Its count includes its share of the bonds, so a formally empty shell has one too.", "What a shell has below the lowest energy that is counted, as in the 2s bands of N, O and F, is left out, so its count can be short.", "Energies are from the valence-band top, and states are counted down to −12 eV. A shell may have gaps between its marks, so its centre is a mean and needn't be a level. Weight in a distant band can pull a mark far out, and the centre too.", "The shares of the highest filled and the lowest empty state are means over any states that are degenerate with them. Those within 0.3 eV can differ, since a flatter band nearby can outweigh that state.", "The rest of the states lies in shells that aren't named, such as most elements' outer s, or in no orbital, as between the atoms. Most metals' empty p shells aren't projected on, so their neighbours' counts and shares take in part of that weight.", "These states are calculated without spin–orbit coupling, which would split Hf 5d.", "The remaining notes are on the crystal's structure and ground state.", "In a wide-gap oxide of Ti, V, Nb, Ta, Mo or W, the gap in r²SCAN is typically 0 to 15% below the measured edge of absorption, by our tests."], "values": {"filled_shells": {"Hf 5d": {"electrons_per_atom": 1.7, "centre_eV": -3.88, "lower_mark_eV": -7.2, "upper_mark_eV": -1.3}, "Nb 4d": {"electrons_per_atom": 2.5, "centre_eV": -4.5, "lower_mark_eV": -8.2, "upper_mark_eV": -1.7}, "P 3p": {"electrons_per_atom": 1.0, "centre_eV": -5.12, "lower_mark_eV": -6.6, "upper_mark_eV": -2.2}, "O 2p": {"electrons_per_atom": 5.0, "centre_eV": -2.8, "lower_mark_eV": -6.5, "upper_mark_eV": -0.4}}, "shares_within_0.3_eV_of_the_valence_band_top_percent": {"O 2p": 98, "the rest": 1}, "shares_within_0.3_eV_of_the_conduction_band_bottom_percent": {"Nb 4d": 68, "O 2p": 22, "P 3p": 4, "Hf 5d": 1, "the rest": 6}, "shares_of_the_highest_filled_state_percent": {"O 2p": 99, "the rest": 1}, "shares_of_the_lowest_empty_state_percent": {"Nb 4d": 68, "O 2p": 19, "P 3p": 5, "the rest": 7}}, "structure": {"cell": {"a": 8.781, "c": 22.522}, "sites": [["Hf", "6a", 0, 0, -0.0016], ["Nb", "6a", 0, 0, 0.2155], ["P", "18b", 0.0564, 0.3813, 0.2745], ["O", "18b", 0.0231, 0.1967, 0.5534], ["O", "18b", 0.0439, 0.2003, 0.2647], ["O", "18b", 0.1453, 0.4602, 0.6179], ["O", "18b", 0.1739, 0.4665, 0.3295]], "relaxed_in": "r²SCAN", "starting_structure": "a calculated one from the Materials Project"}, "ground_state": {"method": "r²SCAN", "program": "our DFT code", "energy_above_hull_meV_per_atom": 0, "magnetic_order": "none"}, "run_times": {"this_property": ["Our DFT code, r²SCAN single point with density of states (34 atoms, 4×4×4 k-mesh, 8×8×8 k-mesh for the density of states): 2.5 min on 16 vCPUs (AMD EPYC)."]}}